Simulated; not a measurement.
{"formula": "Zr4Rh", "space_group": "Cc", "property": "Bader charges", "method": {"name": "r²SCAN, with Bader's analysis of the density", "program": "our DFT code", "known_error": "In our tests on over 100 crystals, our DFT code's and VASP's mean charges of an element differed by 0.01 e in the median, and by about 0.3 e at most, in perchlorates, where our DFT code's match a calculation with all the electrons."}, "notes": ["Sites are numbered by element in the order of the structure's list, and are given only where an element's atoms differ by 0.05 e or more.", "A Bader charge is not an oxidation state: in a salt it's usually smaller, and in an alloy it also counts how the atoms share the space.", "Our own script averages the atoms' charges, and gives any maximum of the density on a bond between two like atoms of a non-metal or metalloid to those atoms.", "Electrons between the atoms, as in an electride, count as an atom's unless the density has a maximum there.", "The remaining notes are on the crystal's structure and ground state.", "Another structure of this formula, one from Alexandria in space group I4/m, lies 74 meV per atom below the crystal."], "values": {"mean_charges_e": {"Zr": 0.54, "Rh": -2.17}, "charges_of_unlike_sites_e": {"Zr1": 0.56, "Zr2": 0.3, "Zr3": 0.64, "Zr4": 0.67}, "mean_basin_volumes_Å3": {"Zr": 19.5, "Rh": 27.3}}, "structure": {"cell": {"a": 5.766, "b": 14.104, "c": 5.732, "beta": 115.49}, "sites": [["Zr", "4a", 0, 0.049, 0], ["Zr", "4a", 0.0184, 0.4425, 0.9446], ["Zr", "4a", 0.3001, 0.2517, 0.2706], ["Zr", "4a", 0.3348, 0.1573, 0.8054], ["Rh", "4a", 0.3915, 0.3552, 0.853]], "relaxed_in": "r²SCAN", "starting_structure": "a calculated one from the Alexandria database"}, "ground_state": {"method": "r²SCAN", "program": "our DFT code", "energy_above_hull_meV_per_atom": 93, "magnetic_order": "none"}, "run_times": {"this_property": ["Our DFT code, r²SCAN single point with Bader charges (10 atoms, 432 k-points): 14 s on 16 vCPUs (AMD EPYC)."]}}